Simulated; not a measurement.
{"formula": "Hg2Mo2O7", "space_group": "P-1", "property": "orbital make-up of the electronic states", "method": {"name": "r²SCAN, with Löwdin's projections of the states", "program": "our DFT code", "known_error": "In our tests on 61 crystals, our DFT code and VASP agreed within 0.05 eV on a centre and 1 point on a share nine times in ten, but another choice of orbitals often changes a share by 10 to 60% of itself, and typically moves a centre by 0.1 eV, or by 0.3 for an early metal's d and 0.7 for a metal's p."}, "notes": ["Our DFT code projects the states on free atoms' orbitals, made orthogonal by Löwdin's method, and our own script averages over energy, so counts and shares are approximate.", "A shell's centre is the mean energy of the middle 80% of its filled states, over all its element's atoms, and its marks are the means around their 10% and 90% points. Its count includes its share of the bonds, so a formally empty shell has one too.", "What a shell has below the lowest energy that is counted, as in the 2s bands of N, O and F, is left out, so its count can be short.", "Energies are from the valence-band top, and states are counted down to −12 eV, or −17 for Hg 5d. A shell may have gaps between its marks, so its centre is a mean and needn't be a level. Weight in a distant band can pull a mark far out, and the centre too.", "The shares of the highest filled and the lowest empty state are means over any states that are degenerate with them. Those within 0.3 eV can differ, since a flatter band nearby can outweigh that state.", "These states are calculated without spin–orbit coupling, which would split Hg 5d.", "The remaining notes are on the crystal's structure and ground state.", "The gap in r²SCAN is typically 20 to 30% too narrow, by our tests."], "caution": "Some of these results are doubtful; see the notes after them.", "structure": {"cell": {"a": 7.075, "b": 7.173, "c": 8.173, "alpha": 64.68, "beta": 66.87, "gamma": 67.11}, "sites": [["Hg", "2i", 0.1259, 0.3249, 0.3792], ["Hg", "2i", 0.3172, 0.173, 0.6335], ["Mo", "2i", 0.2004, 0.6219, 0.8787], ["Mo", "2i", 0.3098, 0.8728, 0.1367], ["O", "2i", 0.0344, 0.5, 0.8364], ["O", "2i", 0.0963, 0.0955, 0.1646], ["O", "2i", 0.2031, 0.7855, 0.0094], ["O", "2i", 0.2685, 0.6836, 0.3548], ["O", "2i", 0.3234, 0.7524, 0.6536], ["O", "2i", 0.3991, 0.3923, 0.9458], ["O", "2i", 0.4692, 0.0455, 0.8487]], "relaxed_in": "r²SCAN", "starting_structure": "a calculated one from the Materials Project"}, "values": {"filled_shells": {"Hg 5d": {"electrons_per_atom": 9.9, "centre_eV": -5.0, "lower_mark_eV": -6.3, "upper_mark_eV": -3.6}, "Mo 4d": {"electrons_per_atom": 3.4, "centre_eV": -4.26, "lower_mark_eV": -5.9, "upper_mark_eV": -2.5}, "O 2p": {"electrons_per_atom": 4.8, "centre_eV": -2.63, "lower_mark_eV": -5.4, "upper_mark_eV": -0.8}}, "shares_within_0.3_eV_of_the_valence_band_top_percent": {"O 2p": 53, "Mo 4d": 2, "Hg 5d": 1, "the rest": 44}, "shares_within_0.3_eV_of_the_conduction_band_bottom_percent": {"Mo 4d": 57, "O 2p": 22, "Hg 5d": 1, "the rest": 19}, "shares_of_the_highest_filled_state_percent": {"O 2p": 48, "Hg 5d": 1, "Mo 4d": 1, "the rest": 50}, "shares_of_the_lowest_empty_state_percent": {"Mo 4d": 62, "O 2p": 17, "Hg 5d": 2, "the rest": 19}}, "ground_state": {"method": "r²SCAN", "program": "our DFT code", "energy_above_hull_meV_per_atom": 0, "magnetic_order": "none"}, "notes_on_the_results": {"notes": ["The rest of the states lies in shells that aren't named, such as most elements' outer s, or in no orbital, as between the atoms. At the valence-band top it is so large that the named shells are a poor description. Most metals' empty p shells aren't projected on, so their neighbours' counts and shares take in part of that weight."]}, "run_times": {"this_property": ["Our DFT code, r²SCAN single point with density of states (22 atoms, 4×4×4 k-mesh, 648-point k-mesh for the density of states): 94 s on 16 vCPUs (AMD EPYC)."]}}